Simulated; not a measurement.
{"material": "β-In₀.₅Ga₁.₅O₃/β-In₀.₂₅Ga₁.₇₅O₃ on β-In₀.₅Ga₁.₅O₃(001)", "family": "junctions of β-Ga₂O₃'s alloys", "design": {"substrate": "beta-In0.5Ga1.5O3", "face": "001", "first": "beta-In0.5Ga1.5O3", "second": "beta-In0.25Ga1.75O3"}, "junction": "β-In₀.₅Ga₁.₅O₃/β-In₀.₂₅Ga₁.₇₅O₃ on β-In₀.₅Ga₁.₅O₃(001)", "structure": "β-gallia", "substrate": "β-In₀.₅Ga₁.₅O₃", "face": "(001)", "method": {"program": "dft", "version": "0.2.0 for most permittivities and relaxations of superlattices", "settings": "PAW at 520 eV. Each layer is relaxed in r²SCAN as a strained bulk crystal. Its band edges are those of a dielectric-dependent hybrid, which is PBE0 with its share of exact exchange set once to the inverse of the layer's electronic permittivity in r²SCAN. r²SCAN adds the shifts from a finer k-mesh and from spin–orbit coupling. The potentials at the atoms of an r²SCAN superlattice line up the two layers, whose middles are held while the interfaces relax, and the barriers are the mean of its two interfaces'."}, "check_against_measurements": {"summary": "The barrier for electrons was compared with 10 measured junctions of β-(Al,Ga)₂O₃ on β-Ga₂O₃ (Bhuiyan et al., 2020, 2021 and 2023; Wakabayashi et al., 2018), each a valence offset from photoemission plus measured gaps, with up to 52% Al, which was rounded to eighths. Its mean error was 0.07 eV in a value and 0.12 eV in a change between two junctions, but nine of the ten come from one laboratory and are uncertain by 0.15 to 0.2 eV, and four are on (100), which isn't offered here since its calculated value depends by up to 0.2 eV on where the alloy's cell is cut. The barrier for holes, on which the type of alignment rests, failed its check, and the face's effect, alloys with In or more Al, other substrates and the gaps are unchecked.", "properties": {"barrier for electrons": {"bar": "met", "least_change_taken_as_resolved": "0.2 eV"}}, "failed": {"barrier for holes": "an error in a change of 0.133 eV, against a bar of 0.06 and 0.125 for predicting no change"}}, "warnings": "An alloy is one small ordered cell, the interfaces are undoped, and the atoms don't vibrate. Whether a layer could be grown, or would relax its strain, separate or take another structure, is untested.", "definitions": "The barrier for electrons is the second layer's conduction edge less the first's, and that for holes is the first's valence edge less the second's. Of the four methods, the last is the result, and the only one that the check against measurements speaks of. The substrate only sets the lattice in the plane. Strain is positive under tension, against a lattice that in an alloy is interpolated linearly between calculated ones.", "barriers_from_the_first_layer_into_the_second_eV": {"r²SCAN": {"electrons": 0.057, "holes": 0.022}, "HSE06": {"electrons": 0.068, "holes": 0.028}, "dielectric-dependent hybrid": {"electrons": 0.068, "holes": 0.029}, "that hybrid with spin–orbit coupling": {"electrons": 0.068, "holes": 0.028}}, "calculated_alignment": "between straddling and staggered, as one barrier is under 0.1 eV", "layers": [{"material": "β-In₀.₅Ga₁.₅O₃", "is_an_ordered_model_of_an_alloy": true, "strains_along_the_cell_vectors_in_the_plane_percent": [0.0, 0.0], "principal_strains_in_the_plane_percent": [-0.0, -0.0], "strain_along_the_growth_percent": 0.23, "mean_bonds_A": {"In–O": 2.15, "Ga–O": 2.029, "Ga–O in tetrahedra": 1.851}, "electronic_permittivity_r2scan": 3.85, "share_of_exact_exchange": 0.26, "orbitals_of_the_edges_r2scan": {"valence": {"O 2p": 0.986, "Ga 3d": 0.011}, "conduction": {"O 2s": 0.296, "O 2p": 0.023, "In 5s": 0.194, "Ga 4s": 0.473, "Ga 4p": 0.011}}, "gap_eV": {"r²SCAN": 2.483, "HSE06": 3.593, "dielectric-dependent hybrid": 4.402, "that hybrid with spin–orbit coupling": 4.404}, "structure_before_relaxing_A": {"symbols": ["O", "O", "O", "O", "O", "O", "O", "O", "O", "O", "O", "O", "In", "Ga", "In", "Ga", "Ga", "Ga", "Ga", "Ga"], "cell": [[12.618, 0.0, 0.0], [0.0, 3.133, 0.0], [-1.314062, 0.0, 5.766163]], "positions": [[1.937423, 0.0, 0.634278], [8.246423, 1.5665, 0.634278], [5.920814, 0.0, 1.481904], [12.229814, 1.5665, 1.481904], [9.860841, 0.0, 2.519813], [3.551841, 1.5665, 2.519813], [1.443097, 0.0, 3.24635], [7.752097, 1.5665, 3.24635], [5.383124, 0.0, 4.284259], [-0.925876, 1.5665, 4.284259], [9.366514, 0.0, 5.131885], [3.057514, 1.5665, 5.131885], [7.915264, 0.0, 1.810575], [1.606264, 1.5665, 1.810575], [3.388673, 0.0, 3.955588], [9.697673, 1.5665, 3.955588], [11.212997, 0.0, 1.182063], [4.903997, 1.5665, 1.182063], [0.09094, 0.0, 4.5841], [6.39994, 1.5665, 4.5841]]}, "structure_after_relaxing_A": {"symbols": ["O", "O", "O", "O", "O", "O", "O", "O", "O", "O", "O", "O", "In", "Ga", "In", "Ga", "Ga", "Ga", "Ga", "Ga"], "cell": [[12.618, 0.0, 0.0], [0.0, 3.133, 0.0], [-1.318076, 0.0, 5.779317]], "positions": [[1.802547, 0.0, 0.587961], [8.313802, 1.5665, 0.564808], [5.789224, 0.0, 1.472639], [12.201341, 1.5665, 1.461822], [9.989844, 0.0, 2.61009], [3.438761, 1.5665, 2.374961], [1.310081, -0.0, 3.169227], [7.861164, 1.5665, 3.404355], [5.5107, 0.0, 4.306678], [-0.901416, 1.5665, 4.317494], [9.497378, 0.0, 5.191356], [2.986123, 1.5665, 5.214509], [7.916397, 0.0, 1.885526], [1.490235, 1.5665, 1.733614], [3.383527, 0.0, 3.893791], [9.80969, 1.5665, 4.045702], [11.250658, 0.0, 1.216442], [4.843946, 1.5665, 1.159934], [0.049266, 0.0, 4.562875], [6.455978, 1.5665, 4.619383]]}}, {"material": "β-In₀.₂₅Ga₁.₇₅O₃", "is_an_ordered_model_of_an_alloy": true, "strains_along_the_cell_vectors_in_the_plane_percent": [1.46, 1.52], "principal_strains_in_the_plane_percent": [1.46, 1.52], "strain_along_the_growth_percent": -0.73, "mean_bonds_A": {"In–O": 2.154, "Ga–O": 2.027, "Ga–O in tetrahedra": 1.857}, "electronic_permittivity_r2scan": 3.85, "share_of_exact_exchange": 0.26, "orbitals_of_the_edges_r2scan": {"valence": {"O 2p": 0.986, "Ga 3d": 0.011}, "conduction": {"O 2s": 0.303, "O 2p": 0.015, "In 5s": 0.103, "Ga 4s": 0.57, "Ga 4p": 0.009}}, "gap_eV": {"r²SCAN": 2.563, "HSE06": 3.689, "dielectric-dependent hybrid": 4.499, "that hybrid with spin–orbit coupling": 4.5}, "structure_before_relaxing_A": {"symbols": ["O", "O", "O", "O", "O", "O", "O", "O", "O", "O", "O", "O", "In", "Ga", "Ga", "Ga", "Ga", "Ga", "Ga", "Ga"], "cell": [[12.618, 0.0, 0.0], [0.0, 3.133, 0.0], [-1.338752, 0.0, 5.652741]], "positions": [[1.934707, 0.0, 0.621801], [8.243707, 1.5665, 0.621801], [5.914469, 0.0, 1.452754], [12.223469, 1.5665, 1.452754], [9.850052, 0.0, 2.470248], [3.541052, 1.5665, 2.470248], [1.429197, 0.0, 3.182493], [7.738197, 1.5665, 3.182493], [5.36478, 0.0, 4.199986], [-0.94422, 1.5665, 4.199986], [9.344541, 0.0, 5.030939], [3.035541, 1.5665, 5.030939], [7.907512, 0.0, 1.774961], [1.598512, 1.5665, 1.774961], [3.371736, 0.0, 3.87778], [9.680736, 1.5665, 3.87778], [11.207936, 0.0, 1.158812], [4.898936, 1.5665, 1.158812], [0.071312, 0.0, 4.493929], [6.380312, 1.5665, 4.493929]]}, "structure_after_relaxing_A": {"symbols": ["O", "O", "O", "O", "O", "O", "O", "O", "O", "O", "O", "O", "In", "Ga", "Ga", "Ga", "Ga", "Ga", "Ga", "Ga"], "cell": [[12.618, 0.0, 0.0], [0.0, 3.133, 0.0], [-1.366026, 0.0, 5.661353]], "positions": [[1.881816, 0.0, 0.632017], [8.231845, 1.5665, 0.468295], [5.740152, -0.0, 1.382924], [12.260119, 1.5665, 1.492705], [9.953757, 0.0, 2.549959], [3.457587, 1.5665, 2.434549], [1.414577, 0.0, 3.20532], [7.768621, 1.5665, 3.312756], [5.291288, 0.0, 4.129815], [-0.909204, 1.5665, 4.247462], [9.481873, 0.0, 5.107085], [3.028456, 1.5665, 4.979996], [7.866672, -0.0, 1.790951], [1.562831, 1.5665, 1.782401], [3.32831, 0.0, 3.843933], [9.767012, 1.5665, 3.971891], [11.296462, -0.0, 1.237973], [4.786024, 1.5665, 1.11305], [0.054258, 0.0, 4.506559], [6.257284, 1.5665, 4.42389]]}}], "superlattice": {"thicknesses_A": {"β-In₀.₂₅Ga₁.₇₅O₃": 14.2, "β-In₀.₅Ga₁.₅O₃": 14.4}, "atoms_held": [1, 4, 7, 10, 13, 16, 19, 21, 23, 25, 26, 28, 31, 34, 37, 39, 41, 44, 46, 48, 51, 53, 54, 56, 58, 60, 63, 66, 69, 72, 75, 78, 80, 82, 85, 88, 91, 93, 95, 98], "structure_before_relaxing_A": {"symbols": ["O", "O", "O", "O", "O", "O", "O", "O", "O", "O", "O", "O", "O", "O", "O", "O", "O", "O", "O", "O", "O", "O", "O", "O", "O", "O", "O", "O", "O", "O", "In", "In", "In", "Ga", "Ga", "Ga", "Ga", "Ga", "Ga", "Ga", "Ga", "Ga", "Ga", "Ga", "Ga", "Ga", "Ga", "Ga", "Ga", "Ga", "O", "O", "O", "O", "O", "O", "O", "O", "O", "O", "O", "O", "O", "O", "O", "O", "O", "O", "O", "O", "O", "O", "O", "O", "O", "O", "O", "O", "O", "O", "In", "In", "Ga", "Ga", "In", "In", "In", "Ga", "Ga", "Ga", "Ga", "Ga", "Ga", "Ga", "Ga", "Ga", "Ga", "Ga", "Ga", "Ga"], "cell": [[12.618, 0.0, 0.0], [0.0, 3.133, 0.0], [5.907745, 0.0, 28.601675]], "positions": [[1.881816, 0.0, 0.632017], [13.13379, 0.0, 6.29337], [11.767764, 0.0, 11.954723], [8.231845, 1.5665, 0.468295], [6.865819, 1.5665, 6.129648], [5.499793, 1.5665, 11.791001], [5.740152, 0.0, 1.382924], [4.374126, 0.0, 7.044277], [3.0081, 0.0, 12.70563], [12.260119, 1.5665, 1.492705], [10.894093, 1.5665, 7.154058], [9.528067, 1.5665, 12.815411], [9.953757, 0.0, 2.549959], [8.587731, 0.0, 8.211312], [7.221705, 0.0, 13.872665], [3.457587, 1.5665, 2.434549], [2.091561, 1.5665, 8.095902], [13.343535, 1.5665, 13.757255], [1.414577, 0.0, 3.20532], [12.666551, 0.0, 8.866673], [7.768621, 1.5665, 3.312756], [6.402595, 1.5665, 8.974109], [5.291288, 0.0, 4.129815], [3.925262, 0.0, 9.791168], [11.708796, 1.5665, 4.247462], [10.34277, 1.5665, 9.908815], [9.481873, 0.0, 5.107085], [8.115847, 0.0, 10.768438], [3.028456, 1.5665, 4.979996], [14.28043, 1.5665, 10.641349], [7.866672, 0.0, 1.790951], [6.500646, 0.0, 7.452304], [5.13462, 0.0, 13.113657], [1.562831, 1.5665, 1.782401], [12.814805, 1.5665, 7.443754], [11.448779, 1.5665, 13.105107], [3.32831, 0.0, 3.843933], [14.580284, 0.0, 9.505286], [9.767012, 1.5665, 3.971891], [8.400986, 1.5665, 9.633244], [11.296462, 0.0, 1.237973], [9.930436, 0.0, 6.899326], [8.56441, 0.0, 12.560679], [4.786024, 1.5665, 1.11305], [3.419998, 1.5665, 6.774403], [14.671972, 1.5665, 12.435756], [12.672258, 0.0, 4.506559], [11.306232, 0.0, 10.167912], [6.257284, 1.5665, 4.42389], [4.891258, 1.5665, 10.085243], [10.346444, 0.0, 17.631002], [9.028368, 0.0, 23.410319], [4.239699, 1.5665, 17.607849], [15.539623, 1.5665, 23.387166], [14.333121, 0.0, 18.51568], [13.015045, 0.0, 24.294997], [8.127238, 1.5665, 18.504863], [6.809162, 1.5665, 24.28418], [5.915741, 0.0, 19.653131], [17.215665, 0.0, 25.432448], [11.982658, 1.5665, 19.418002], [10.664582, 1.5665, 25.197319], [11.172054, 0.0, 14.432951], [9.853978, 0.0, 20.212268], [8.535902, 0.0, 25.991585], [5.105137, 1.5665, 14.668079], [16.405061, 1.5665, 20.447396], [15.086985, 1.5665, 26.226713], [15.372673, 0.0, 15.570402], [14.054597, 0.0, 21.349719], [12.736521, 0.0, 27.129036], [8.960557, 1.5665, 15.581218], [7.642481, 1.5665, 21.360535], [6.324405, 1.5665, 27.139852], [6.741351, 0.0, 16.45508], [5.423275, 0.0, 22.234397], [16.723199, 0.0, 28.013714], [12.848096, 1.5665, 16.478233], [11.53002, 1.5665, 22.25755], [10.211944, 1.5665, 28.036867], [16.460294, 0.0, 18.928567], [15.142218, 0.0, 24.707884], [10.034132, 1.5665, 18.776655], [8.716056, 1.5665, 24.555972], [13.2455, 0.0, 15.157515], [11.927424, 0.0, 20.936832], [10.609348, 0.0, 26.716149], [7.053663, 1.5665, 15.309426], [5.735587, 1.5665, 21.088743], [17.035511, 1.5665, 26.86806], [7.176555, 0.0, 18.259483], [5.858479, 0.0, 24.0388], [13.387843, 1.5665, 18.202975], [12.069767, 1.5665, 23.982292], [9.911239, 0.0, 15.826599], [8.593163, 0.0, 21.605916], [7.275087, 0.0, 27.385233], [3.699951, 1.5665, 15.883107], [14.999875, 1.5665, 21.662424], [13.681799, 1.5665, 27.441741]]}, "structure_after_relaxing_A": {"symbols": ["O", "O", "O", "O", "O", "O", "O", "O", "O", "O", "O", "O", "O", "O", "O", "O", "O", "O", "O", "O", "O", "O", "O", "O", "O", "O", "O", "O", "O", "O", "In", "In", "In", "Ga", "Ga", "Ga", "Ga", "Ga", "Ga", "Ga", "Ga", "Ga", "Ga", "Ga", "Ga", "Ga", "Ga", "Ga", "Ga", "Ga", "O", "O", "O", "O", "O", "O", "O", "O", "O", "O", "O", "O", "O", "O", "O", "O", "O", "O", "O", "O", "O", "O", "O", "O", "O", "O", "O", "O", "O", "O", "In", "In", "Ga", "Ga", "In", "In", "In", "Ga", "Ga", "Ga", "Ga", "Ga", "Ga", "Ga", "Ga", "Ga", "Ga", "Ga", "Ga", "Ga"], "cell": [[12.618, 0.0, 0.0], [0.0, 3.133, 0.0], [5.907745, 0.0, 28.601675]], "positions": [[1.831801, -0.0, 0.59567], [13.13379, 0.0, 6.29337], [11.739945, -0.0, 11.939442], [8.32923, 1.5665, 0.517236], [6.865819, 1.5665, 6.129648], [5.479278, 1.5665, 11.802155], [5.771533, 0.0, 1.387822], [4.374126, 0.0, 7.044277], [3.024552, 0.0, 12.753923], [12.236163, 1.5665, 1.478176], [10.894093, 1.5665, 7.154058], [9.492941, 1.5665, 12.783821], [9.969449, 0.0, 2.562442], [8.587731, 0.0, 8.211312], [7.234893, 0.0, 13.883613], [3.440424, 1.5665, 2.444131], [2.091561, 1.5665, 8.095902], [13.337907, 1.5665, 13.662439], [1.404325, -0.0, 3.19306], [12.666551, 0.0, 8.866673], [7.772155, 1.5665, 3.32571], [6.402595, 1.5665, 8.974109], [5.287135, -0.0, 4.123522], [3.925262, 0.0, 9.791168], [11.713209, 1.5665, 4.258568], [10.34277, 1.5665, 9.908815], [9.481873, 0.0, 5.107085], [8.096512, -0.0, 10.75864], [3.028456, 1.5665, 4.979996], [14.296105, 1.5665, 10.636619], [7.888486, 0.0, 1.817161], [6.500646, 0.0, 7.452304], [5.162493, 0.0, 13.136835], [1.542415, 1.5665, 1.74536], [12.814805, 1.5665, 7.443754], [11.3937, 1.5665, 13.072528], [3.307943, -0.0, 3.842456], [14.580284, 0.0, 9.505286], [9.782576, 1.5665, 3.972385], [8.400986, 1.5665, 9.633244], [11.27872, -0.0, 1.205199], [9.930436, 0.0, 6.899326], [8.541929, -0.0, 12.551488], [4.796541, 1.5665, 1.169962], [3.419998, 1.5665, 6.774403], [14.717132, 1.5665, 12.410489], [12.672258, 0.0, 4.506559], [11.299625, -0.0, 10.154728], [6.257284, 1.5665, 4.42389], [4.895455, 1.5665, 10.084829], [10.35156, 0.0, 17.640752], [9.028368, 0.0, 23.410319], [4.26105, 1.5665, 17.615318], [15.539623, 1.5665, 23.387166], [14.333121, 0.0, 18.51568], [13.019874, -0.0, 24.281785], [8.127238, 1.5665, 18.504863], [6.808166, 1.5665, 24.281539], [5.915741, 0.0, 19.653131], [17.221152, 0.0, 25.433785], [11.982658, 1.5665, 19.418002], [10.666341, 1.5665, 25.199592], [11.199227, 0.0, 14.480577], [9.853978, 0.0, 20.212268], [8.533327, -0.0, 25.983719], [5.119931, 1.5665, 14.662354], [16.405061, 1.5665, 20.447396], [15.095631, 1.5665, 26.216486], [15.403169, 0.0, 15.588768], [14.054597, 0.0, 21.349719], [12.729977, -0.0, 27.095114], [8.961324, 1.5665, 15.591697], [7.642481, 1.5665, 21.360535], [6.338703, 1.5665, 27.149807], [6.738922, 0.0, 16.462248], [5.423275, 0.0, 22.234397], [16.747458, 0.0, 28.009503], [12.863293, 1.5665, 16.48633], [11.53002, 1.5665, 22.25755], [10.165101, 1.5665, 28.036529], [16.460294, 0.0, 18.928567], [15.144447, -0.0, 24.704293], [10.034132, 1.5665, 18.776655], [8.717222, 1.5665, 24.557646], [13.288173, 0.0, 15.179833], [11.927424, 0.0, 20.936832], [10.599259, -0.0, 26.726174], [7.05056, 1.5665, 15.323647], [5.735587, 1.5665, 21.088743], [17.049788, 1.5665, 26.861999], [7.175499, 0.0, 18.26733], [5.858479, 0.0, 24.0388], [13.389984, 1.5665, 18.212712], [12.069767, 1.5665, 23.982292], [9.914828, 0.0, 15.845644], [8.593163, 0.0, 21.605916], [7.291492, 0.0, 27.393043], [3.728553, 1.5665, 15.890047], [14.999875, 1.5665, 21.662424], [13.672288, 1.5665, 27.406849]]}}, "run_times": ["r²SCAN relaxation of a strained layer in the DFT code, 2 runs (20 atoms): 33 to 61 s each on 16 vCPUs (AMD EPYC, Intel Xeon).", "r²SCAN bands and permittivity of a strained layer in the DFT code, 2 runs (20 atoms): 84 to 173 s each on 16 vCPUs (AMD EPYC, Intel Xeon).", "r²SCAN, HSE06, dielectric-dependent hybrid and spin–orbit levels of a strained layer in the DFT code, 2 runs (20 atoms): 65 to 218 s each on 16 vCPUs (AMD EPYC, Intel Xeon).", "r²SCAN relaxation of the superlattice (100 atoms): 115 s on 16 vCPUs (AMD EPYC)."]}